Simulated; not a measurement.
{"material": "Al₃Sc(111) on B-ended ScB₂(0001) (aluminium diboride structure)", "family": "metal films on borides", "design": {"metal": "Al3Sc(111)", "substrate": "ScB2(0001):B"}, "interface": "Al₃Sc(111) on B-ended ScB₂(0001) (aluminium diboride structure)", "metal_structure": "L1₂", "model": "A clean film on a clean face, at 0 K. It is strained to a common cell with at least six of its atoms to a layer, and never to a smaller one or a multiple of that, even where the two lattices match, so it usually meets the face at many different sites. The work of adhesion is the work to part them, or twice the metal's surface energy if that is less. The contact angle follows from it by the Young–Dupré equation.", "method": "r²SCAN+rVV10 with PAW at 450 eV, in the DFT code. The learned potential PET-MAD searched for the face's reconstruction and the film's placing, and DFT relaxed the lowest that it found, with the ceramic's lower half held and the film's outer layers rigid. There is no dipole correction. Each material's crystal and surface energy, and an insulator's band edges, were calculated once beforehand, and aren't among this design's timed runs.", "check_against_measurements": {"summary": "The work of adhesion was compared with published wetting, mostly read at second hand (Samsonov 1973, Passerone 2006 and 2007, and others). Nearly all is of liquid drops, whose works were divided by 0.78, the median ratio of the liquids' measured tensions to the calculated surface energies. On 18 pairs, changes were 1.21 J/m² off, against 1.36 for predicting none. All 18 were calculated to wet fully, though 13 were measured at over 90°, perhaps on oxidised faces. Each value is then twice the metal's surface energy, whatever the substrate. With one disputed pair, Cu on TiB₂, the method is no better than predicting no change. The height is unchecked. Those pairs are all on TiB₂, ZrB₂ and HfB₂, so the other borides are unchecked, as are films of Sb, Bi and compounds.", "properties": {"work of adhesion": {"bar": "missed, with an error in a change of 1.21 J/m² where at most 0.45 was allowed, and 55% of signs right where 80% were needed", "least_change_taken_as_resolved": "1.3 J/m²"}}}, "warnings": ["This face's ending names its highest atoms, or an ionic crystal's highest cation, which needn't make up its whole outer plane.", "The film is perfectly ordered, and none of its elements is let gather at a face. Its contact angle is only formal."], "work_of_adhesion_J_per_m2": 3.0, "work_to_part_J_per_m2": 4.05, "work_to_part_before_sides_relax_J_per_m2": 4.46, "work_to_part_by_PET_MAD_J_per_m2": 3.67, "given_back_as_sides_relax_J_per_m2": {"film": 0.18, "ceramic": 0.23}, "contact_angle_degrees": 0, "metal_surface_energy_J_per_m2": 1.5, "ceramic_surface_energy_mean_of_both_faces_J_per_m2": 3.67, "first_layer_above_highest_ceramic_atom_angstrom": 1.83, "first_layer_to_nearest_ceramic_atom": {"Al–B": {"least_angstrom": 2.15, "mean_angstrom": 2.22, "film_atoms": 12, "film_atoms_near_the_least": 12, "near_means_within_angstrom": 0.35}, "Al–Sc": {"least_angstrom": 3.3, "mean_angstrom": 3.82, "film_atoms": 12, "film_atoms_near_the_least": 4, "near_means_within_angstrom": 0.35}, "Sc–B": {"least_angstrom": 2.28, "mean_angstrom": 2.35, "film_atoms": 4, "film_atoms_near_the_least": 4, "near_means_within_angstrom": 0.35}, "Sc–Sc": {"least_angstrom": 3.68, "mean_angstrom": 3.85, "film_atoms": 4, "film_atoms_near_the_least": 4, "near_means_within_angstrom": 0.35}}, "in_the_top_angstrom_of_a_cell_of_the_bare_face": "2 B", "area_angstrom2": 111.0, "film_principal_strains": [-0.019, -0.019], "angle_as_laid_between_film_shortest_in_plane_bond_and_face_shortest_repeat_degrees": 13.9, "k_mesh": [3, 3, 1], "crystals": ["ScB₂ is indexed in P6/mmm, with a = 3.139 Å, c = 3.518 Å, as DFT relaxed it. It started from the Crystallography Open Database's entry 1510831, which PET-MAD relaxed first.", "Al₃Sc is indexed in Pm-3m, with a = 4.079 Å, as DFT relaxed it. It started from the Materials Project's entry mp-2121, which PET-MAD relaxed first."], "structure_relaxed_by_PET_MAD": {"cell_angstrom": [[-10.988, 2.719, 0.0], [-7.849, -8.156, 0.0], [0.0, 0.0, 28.884]], "elements": ["B", "B", "B", "B", "B", "B", "B", "B", "B", "B", "B", "B", "B", "B", "B", "B", "B", "B", "B", "B", "B", "B", "B", "B", "B", "B", "Sc", "Sc", "Sc", "Sc", "Sc", "Sc", "Sc", "Sc", "Sc", "Sc", "Sc", "Sc", "Sc", "B", "B", "B", "B", "B", "B", "B", "B", "B", "B", "B", "B", "B", "B", "B", "B", "B", "B", "B", "B", "B", "B", "B", "B", "B", "B", "Sc", "Sc", "Sc", "Sc", "Sc", "Sc", "Sc", "Sc", "Sc", "Sc", "Sc", "Sc", "Sc", "B", "B", "B", "B", "B", "B", "B", "B", "B", "B", "B", "B", "B", "B", "B", "B", "B", "B", "B", "B", "B", "B", "B", "B", "B", "B", "Sc", "Sc", "Sc", "Sc", "Sc", "Sc", "Sc", "Sc", "Sc", "Sc", "Sc", "Sc", "Sc", "Al", "Al", "Al", "Al", "Al", "Al", "Al", "Al", "Al", "Al", "Al", "Al", "Sc", "Sc", "Sc", "Sc", "Al", "Al", "Al", "Al", "Al", "Al", "Al", "Al", "Al", "Al", "Al", "Al", "Sc", "Sc", "Sc", "Sc", "Al", "Al", "Al", "Al", "Al", "Al", "Al", "Al", "Al", "Al", "Al", "Al", "Sc", "Sc", "Sc", "Sc", "Al", "Al", "Al", "Al", "Al", "Al", "Al", "Al", "Al", "Al", "Al", "Al", "Sc", "Sc", "Sc", "Sc"], "positions_angstrom": [[-7.82, 0.934, 14.323], [-14.097, -4.49, 14.209], [-12.586, -1.808, 14.327], [-4.655, 0.992, 14.312], [-10.923, -4.508, 14.291], [-9.39, -1.819, 14.398], [-9.414, -7.314, 14.378], [-7.901, -4.552, 14.4], [-6.294, -1.724, 14.379], [-17.303, -4.601, 14.241], [-4.718, -4.526, 14.182], [-3.19, -1.821, 14.216], [-11.004, 0.812, 14.315], [-14.1, -6.251, 14.326], [-12.529, -3.612, 14.31], [-11.005, -0.942, 14.192], [-10.93, -6.327, 14.289], [-9.399, -3.631, 14.168], [-7.816, -0.839, 14.232], [-7.835, -6.424, 14.351], [-6.226, -3.615, 14.423], [-4.708, -0.839, 14.33], [-15.712, -3.623, 14.422], [-14.198, -0.908, 14.285], [-1.621, -0.992, 14.306], [-9.451, 1.772, 14.327], [-15.702, -5.424, 12.566], [-14.138, -2.713, 12.552], [-12.577, -0.024, 12.532], [-12.533, -5.406, 12.54], [-10.971, -2.72, 12.547], [-9.407, -0.012, 12.558], [-9.388, -5.453, 12.542], [-7.826, -2.712, 12.575], [-6.27, 0.041, 12.566], [-6.298, -5.447, 12.584], [-4.739, -2.705, 12.534], [-3.138, 0.006, 12.532], [-7.855, -8.191, 12.566], [-7.845, 0.907, 10.772], [-14.127, -4.531, 10.763], [-12.555, -1.817, 10.766], [-4.708, 0.91, 10.764], [-10.977, -4.531, 10.764], [-9.409, -1.816, 10.774], [-9.412, -7.257, 10.766], [-7.845, -4.534, 10.776], [-6.282, -1.807, 10.772], [-17.267, -4.538, 10.771], [-4.714, -4.536, 10.763], [-3.142, -1.815, 10.761], [-10.985, 0.899, 10.768], [-14.127, -6.338, 10.769], [-12.558, -3.625, 10.764], [-10.984, -0.91, 10.763], [-10.983, -6.344, 10.764], [-9.409, -3.626, 10.762], [-7.844, -0.904, 10.768], [-7.842, -6.353, 10.772], [-6.28, -3.63, 10.777], [-4.711, -0.903, 10.764], [-15.702, -3.626, 10.777], [-14.136, -0.91, 10.764], [-1.569, -0.912, 10.765], [-9.417, 1.809, 10.774], [-15.697, -5.438, 9.002], [-14.127, -2.719, 9.002], [-12.558, 0.0, 9.002], [-12.558, -5.438, 9.002], [-10.988, -2.719, 9.002], [-9.418, 0.0, 9.002], [-9.418, -5.438, 9.002], [-7.849, -2.719, 9.002], [-6.279, 0.0, 9.002], [-6.279, -5.438, 9.002], [-4.709, -2.719, 9.002], [-3.139, 0.0, 9.002], [0.0, 0.0, 9.002], [-7.848, 0.907, 7.219], [-14.127, -4.531, 7.219], [-12.557, -1.812, 7.219], [-4.709, 0.907, 7.219], [-10.988, -4.531, 7.219], [-9.418, -1.812, 7.219], [-9.418, -7.25, 7.219], [-7.848, -4.531, 7.219], [-6.278, -1.812, 7.219], [-17.266, -4.531, 7.219], [-4.709, -4.531, 7.219], [-3.139, -1.812, 7.219], [-10.988, 0.907, 7.219], [-14.128, -6.344, 7.218], [-12.558, -3.625, 7.218], [-10.989, -0.907, 7.218], [-10.989, -6.344, 7.218], [-9.419, -3.625, 7.218], [-7.849, -0.907, 7.218], [-7.849, -6.344, 7.218], [-6.279, -3.625, 7.218], [-4.71, -0.907, 7.218], [-15.698, -3.625, 7.218], [-14.128, -0.907, 7.218], [-1.57, -0.907, 7.218], [-9.419, 1.812, 7.218], [-15.697, -5.438, 5.5], [-14.127, -2.719, 5.5], [-12.558, -0.0, 5.5], [-12.558, -5.438, 5.5], [-10.988, -2.719, 5.5], [-9.418, -0.0, 5.5], [-9.418, -5.438, 5.5], [-7.849, -2.719, 5.5], [-6.279, -0.0, 5.5], [-6.279, -5.438, 5.5], [-4.709, -2.719, 5.5], [-3.139, -0.0, 5.5], [-10.988, 2.718, 5.5], [-12.522, -2.648, 16.418], [-16.461, -6.76, 16.361], [-18.057, -1.346, 16.417], [-21.987, -5.466, 15.902], [-13.202, 0.056, 16.072], [-17.154, -3.991, 16.299], [-18.914, 1.237, 16.282], [-22.959, -2.702, 16.042], [-10.571, -0.631, 16.283], [-14.575, -4.818, 16.296], [-16.0, 0.528, 16.084], [-20.07, -3.284, 16.148], [-15.212, -2.047, 16.432], [-19.123, -5.916, 16.251], [-20.868, -0.678, 16.4], [-24.825, -4.971, 16.251], [-15.666, -3.656, 18.702], [-11.766, 0.471, 18.596], [-21.195, -2.316, 18.635], [-17.256, 1.75, 18.637], [-16.462, -0.908, 18.685], [-20.401, -4.988, 18.623], [-10.982, -2.254, 18.685], [-14.884, -6.378, 18.658], [-13.698, -1.574, 18.701], [-17.622, -5.663, 18.657], [-19.226, -0.25, 18.68], [-23.138, -4.333, 18.566], [-18.433, -2.977, 18.663], [-14.511, 1.138, 18.538], [-12.926, -4.338, 18.631], [-9.01, -0.232, 18.668], [-14.897, -0.466, 21.029], [-18.821, -4.544, 21.029], [-20.391, 0.894, 21.029], [-24.315, -3.184, 21.029], [-14.112, -3.184, 21.029], [-18.036, -7.263, 21.029], [-19.606, -1.825, 21.029], [-23.53, -5.903, 21.029], [-16.859, -2.505, 21.029], [-20.783, -6.583, 21.029], [-22.353, -1.145, 21.029], [-26.277, -5.224, 21.029], [-12.15, -1.145, 21.029], [-16.074, -5.224, 21.029], [-17.644, 0.214, 21.029], [-21.568, -3.864, 21.029], [-12.542, -2.731, 23.384], [-16.466, -6.81, 23.384], [-18.036, -1.372, 23.384], [-21.96, -5.45, 23.384], [-13.327, -0.013, 23.384], [-17.251, -4.091, 23.384], [-18.821, 1.347, 23.384], [-22.745, -2.731, 23.384], [-10.58, -0.692, 23.384], [-14.504, -4.77, 23.384], [-16.074, 0.667, 23.384], [-19.998, -3.411, 23.384], [-15.289, -2.052, 23.384], [-19.213, -6.13, 23.384], [-20.783, -0.692, 23.384], [-24.707, -4.77, 23.384]]}, "structure_relaxed_by_DFT": {"cell_angstrom": [[-10.988, 2.719, 0.0], [-7.849, -8.156, 0.0], [0.0, 0.0, 28.884]], "elements": ["B", "B", "B", "B", "B", "B", "B", "B", "B", "B", "B", "B", "B", "B", "B", "B", "B", "B", "B", "B", "B", "B", "B", "B", "B", "B", "Sc", "Sc", "Sc", "Sc", "Sc", "Sc", "Sc", "Sc", "Sc", "Sc", "Sc", "Sc", "Sc", "B", "B", "B", "B", "B", "B", "B", "B", "B", "B", "B", "B", "B", "B", "B", "B", "B", "B", "B", "B", "B", "B", "B", "B", "B", "B", "Sc", "Sc", "Sc", "Sc", "Sc", "Sc", "Sc", "Sc", "Sc", "Sc", "Sc", "Sc", "Sc", "B", "B", "B", "B", "B", "B", "B", "B", "B", "B", "B", "B", "B", "B", "B", "B", "B", "B", "B", "B", "B", "B", "B", "B", "B", "B", "Sc", "Sc", "Sc", "Sc", "Sc", "Sc", "Sc", "Sc", "Sc", "Sc", "Sc", "Sc", "Sc", "Al", "Al", "Al", "Al", "Al", "Al", "Al", "Al", "Al", "Al", "Al", "Al", "Sc", "Sc", "Sc", "Sc", "Al", "Al", "Al", "Al", "Al", "Al", "Al", "Al", "Al", "Al", "Al", "Al", "Sc", "Sc", "Sc", "Sc", "Al", "Al", "Al", "Al", "Al", "Al", "Al", "Al", "Al", "Al", "Al", "Al", "Sc", "Sc", "Sc", "Sc", "Al", "Al", "Al", "Al", "Al", "Al", "Al", "Al", "Al", "Al", "Al", "Al", "Sc", "Sc", "Sc", "Sc"], "positions_angstrom": [[-7.824, 0.938, 14.25], [-14.116, -4.497, 14.143], [-12.585, -1.815, 14.258], [-4.674, 0.979, 14.228], [-10.943, -4.509, 14.211], [-9.388, -1.816, 14.312], [-9.415, -7.31, 14.301], [-7.901, -4.543, 14.355], [-6.298, -1.735, 14.305], [-17.302, -4.59, 14.2], [-4.732, -4.539, 14.114], [-3.181, -1.824, 14.131], [-11.006, 0.828, 14.233], [-14.107, -6.265, 14.235], [-12.548, -3.617, 14.224], [-11.0, -0.939, 14.152], [-10.95, -6.33, 14.202], [-9.403, -3.618, 14.088], [-7.825, -0.843, 14.194], [-7.838, -6.419, 14.278], [-6.24, -3.62, 14.365], [-4.712, -0.845, 14.266], [-15.727, -3.626, 14.329], [-14.187, -0.913, 14.215], [-1.61, -0.982, 14.234], [-9.445, 1.777, 14.254], [-15.704, -5.42, 12.53], [-14.156, -2.708, 12.518], [-12.576, -0.025, 12.5], [-12.542, -5.41, 12.509], [-10.968, -2.724, 12.516], [-9.413, -0.018, 12.527], [-9.4, -5.446, 12.504], [-7.827, -2.715, 12.531], [-6.273, 0.036, 12.541], [-6.305, -5.445, 12.536], [-4.734, -2.712, 12.506], [-3.14, -0.002, 12.498], [-7.857, -8.192, 12.544], [-7.848, 0.909, 10.76], [-14.13, -4.528, 10.756], [-12.56, -1.817, 10.749], [-4.712, 0.908, 10.75], [-10.985, -4.527, 10.746], [-9.415, -1.814, 10.75], [-9.415, -7.254, 10.751], [-7.85, -4.53, 10.763], [-6.281, -1.806, 10.762], [-17.273, -4.535, 10.767], [-4.72, -4.533, 10.748], [-3.144, -1.811, 10.76], [-10.986, 0.904, 10.752], [-14.129, -6.339, 10.754], [-12.559, -3.621, 10.745], [-10.986, -0.908, 10.758], [-10.985, -6.345, 10.768], [-9.411, -3.624, 10.75], [-7.845, -0.902, 10.765], [-7.848, -6.351, 10.758], [-6.28, -3.628, 10.764], [-4.714, -0.901, 10.748], [-15.703, -3.623, 10.753], [-14.134, -0.91, 10.744], [-1.569, -0.909, 10.749], [-9.42, 1.811, 10.759], [-15.697, -5.438, 9.002], [-14.127, -2.719, 9.002], [-12.558, 0.0, 9.002], [-12.558, -5.438, 9.002], [-10.988, -2.719, 9.002], [-9.418, 0.0, 9.002], [-9.418, -5.438, 9.002], [-7.849, -2.719, 9.002], [-6.279, 0.0, 9.002], [-6.279, -5.438, 9.002], [-4.709, -2.719, 9.002], [-3.139, 0.0, 9.002], [0.0, 0.0, 9.002], [-7.848, 0.907, 7.219], [-14.127, -4.531, 7.219], [-12.557, -1.812, 7.219], [-4.709, 0.907, 7.219], [-10.988, -4.531, 7.219], [-9.418, -1.812, 7.219], [-9.418, -7.25, 7.219], [-7.848, -4.531, 7.219], [-6.278, -1.812, 7.219], [-17.266, -4.531, 7.219], [-4.709, -4.531, 7.219], [-3.139, -1.812, 7.219], [-10.988, 0.907, 7.219], [-14.128, -6.344, 7.218], [-12.558, -3.625, 7.218], [-10.989, -0.907, 7.218], [-10.989, -6.344, 7.218], [-9.419, -3.625, 7.218], [-7.849, -0.907, 7.218], [-7.849, -6.344, 7.218], [-6.279, -3.625, 7.218], [-4.71, -0.907, 7.218], [-15.698, -3.625, 7.218], [-14.128, -0.907, 7.218], [-1.57, -0.907, 7.218], [-9.419, 1.812, 7.218], [-15.697, -5.438, 5.5], [-14.127, -2.719, 5.5], [-12.558, -0.0, 5.5], [-12.558, -5.438, 5.5], [-10.988, -2.719, 5.5], [-9.418, -0.0, 5.5], [-9.418, -5.438, 5.5], [-7.849, -2.719, 5.5], [-6.279, -0.0, 5.5], [-6.279, -5.438, 5.5], [-4.709, -2.719, 5.5], [-3.139, -0.0, 5.5], [-10.988, 2.718, 5.5], [-12.531, -2.701, 16.336], [-16.466, -6.784, 16.3], [-18.043, -1.351, 16.373], [-21.983, -5.476, 15.794], [-13.222, 0.033, 16.025], [-17.164, -3.988, 16.27], [-18.913, 1.241, 16.258], [-22.89, -2.712, 16.035], [-10.555, -0.609, 16.232], [-14.548, -4.834, 16.238], [-16.032, 0.551, 16.078], [-20.008, -3.285, 16.121], [-15.215, -2.057, 16.343], [-19.112, -5.927, 16.191], [-20.848, -0.681, 16.311], [-24.83, -4.955, 16.19], [-15.656, -3.654, 18.659], [-11.77, 0.486, 18.56], [-21.195, -2.314, 18.591], [-17.26, 1.764, 18.591], [-16.455, -0.925, 18.66], [-20.398, -4.989, 18.578], [-10.98, -2.261, 18.618], [-14.882, -6.385, 18.618], [-13.71, -1.574, 18.644], [-17.631, -5.67, 18.622], [-19.23, -0.254, 18.636], [-23.15, -4.338, 18.559], [-18.417, -2.983, 18.598], [-14.519, 1.134, 18.458], [-12.924, -4.332, 18.566], [-9.019, -0.232, 18.601], [-14.897, -0.468, 20.985], [-18.821, -4.546, 20.985], [-20.391, 0.891, 20.985], [-24.315, -3.187, 20.985], [-14.112, -3.187, 20.985], [-18.036, -7.265, 20.985], [-19.606, -1.828, 20.985], [-23.53, -5.906, 20.985], [-16.859, -2.507, 20.985], [-20.783, -6.585, 20.985], [-22.353, -1.148, 20.985], [-26.277, -5.226, 20.985], [-12.15, -1.148, 20.985], [-16.074, -5.226, 20.985], [-17.644, 0.212, 20.985], [-21.568, -3.867, 20.985], [-12.542, -2.734, 23.34], [-16.467, -6.812, 23.34], [-18.036, -1.374, 23.34], [-21.961, -5.453, 23.34], [-13.327, -0.015, 23.34], [-17.252, -4.093, 23.34], [-18.821, 1.344, 23.34], [-22.746, -2.734, 23.34], [-10.58, -0.695, 23.34], [-14.504, -4.773, 23.34], [-16.074, 0.665, 23.34], [-19.998, -3.414, 23.34], [-15.289, -2.054, 23.34], [-19.214, -6.132, 23.34], [-20.783, -0.695, 23.34], [-24.708, -4.773, 23.34]]}, "work_of_adhesion_is_capped": "The calculated work to part is larger than the metal's own work of cohesion, so the work of adhesion is the latter. The work to part is the interface's, and a margin of under about 0.1 J/m² doesn't settle which would break first.", "notes_on_the_results": {"warnings": ["The ceramic's top, from which the height is taken, is at its highest B, and 0.21 Å above the bare face's. Of the atoms in its outer 1 Å, 11 of 26 B have risen by 0.10 to 0.22 Å. The rest have kept their heights within 0.1 Å."]}, "run_times": ["search of a film's placings with PET-MAD (181 atoms): 130 s on 16 vCPUs (AMD EPYC).", "r²SCAN+rVV10 relaxation of a slab, 5 runs (64 to 181 atoms): 84 to 432 s each on 16 vCPUs (AMD EPYC, Intel Xeon)."]}